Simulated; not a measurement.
{"formula": "YbCmTe3", "space_group": "Cmcm", "property": "band gap", "method": {"name": "HSE06, without phonons or spin–orbit coupling", "program": "dft", "known_error": "In our tests HSE06 left no gap in two magnets that are measured to have one of about 1 eV or more."}, "notes": ["The calculation keeps the crystal's symmetry, so it could miss a gap that needs orbitals or charges to order, or atoms to pair.", "The remaining notes are on the crystal's structure and ground state.", "Nearly all the compounds of Cm from which the hull is built are copies of like elements' compounds, so a missing competing phase is likelier than usual.", "r²SCAN binds trivalent Yb too weakly, by about 0.6 eV for each Yb atom beyond its usual error, and divalent YbCl₂ by 0.4, in our tests against measurement. It also puts Yb's filled 4f levels too high, which narrows the gap of a compound of divalent Yb or closes it.", "r²SCAN+rVV10 can give a metal moments that are too large, or that the real one lacks, and can choose the wrong order."], "caution": "The crystal's structure or ground state is in some doubt; see the notes after the results.", "structure": {"cell": {"a": 4.252, "b": 14.122, "c": 10.639}, "sites": [["Yb", "4a", 0, 0, 0], ["Cm", "4c", 0, 0.2485, 0.25], ["Te", "4c", 0, 0.908, 0.25], ["Te", "8f", 0, 0.352, 0.5669]], "relaxed_in": "r²SCAN+rVV10", "starting_structure": "a guess, made by putting other elements into another crystal's structure, with its cell estimated from like compounds, by learned potentials and a fit to DFT's volumes"}, "values": {"band_gap_eV": 0.0}, "ground_state": {"method": "r²SCAN+rVV10", "program": "dft", "energy_above_hull_meV_per_atom": 73, "band_gap_eV": 0.0, "band_gap_with_spin_orbit_eV": 0.0, "magnetic_order": "ferromagnetic", "kind_of_order_is_decided_in_this_method": false}, "notes_on_the_results": {"notes": ["It isn't counted as a half-metal in HSE06: the majority spin has a gap of 0.21 eV, but the Fermi level lies at or beyond its upper edge.", "The remaining notes are on the crystal's structure and ground state.", "The magnetic order is undecided, since the lowest states are too close to rank with confidence.", "With an open 4f shell on Yb, the crystal may really have a gap: in our tests r²SCAN left none in NaYbS₂, to which HSE06 gave 2.2 eV."]}, "run_times": {"this_property": ["HSE06 single point with band energies (10 atoms, 81 k-points, bands at 9 k-points, spin-polarised): 99 min on 16 vCPUs (Intel Xeon).", "HSE06 single point with band energies (10 atoms, 81 k-points, bands at 9 k-points, spin-polarised): 40 min on 32 vCPUs (Intel Xeon).", "PBEsol+U single point, 4 runs (10 atoms, 10 k-points, spin-polarised): 52 s to 4.4 min each on 4 vCPUs (Intel Xeon), summing to 7.2 min.", "PBEsol+U search for the lowest filling of the orbitals (10 atoms, 10 k-points, spin-polarised, light settings): 26 s on 4 vCPUs (Intel Xeon).", "Together these used 48 vCPU-hours."]}}